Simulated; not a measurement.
{"formula": "Ge4Se3S", "space_group": "P-1", "property": "a dopant's or impurity's charge states, levels and formation energy", "of": {"defect": "Ga on Ge's site", "site": ["Ge", "2i", 0.2418, 0.616, 0.6208]}, "series": ["Guests on Ge's site in Ge4Se3S (P-1)", "Ga on Ge's site in different crystals"], "results": {"r²SCAN+rVV10": {"method": {"name": "r²SCAN+rVV10 supercell at one k-point, searched from several starting structures in PBEsol, corrected for its size, and set against HSE06's band edges, with the energies of the states that are stable or nearly so from a larger supercell of 144 atoms at four k-points", "program": "VASP 6.6.1 for the supercells and the alignment of the band edges, and our DFT code for the host's permittivities, gap in HSE06 and competing phases, with our own scripts for the search, the relaxations and the size correction", "known_error": "As it's run here, 23 levels of single acceptors were 0.20 eV from measured ones on average, or 48% of their mean depth, and mostly too deep. It gave no value for 1 more, which may be the harder ones. The tests of the method as it's run here weren't blind: the calculation, and our rules for which values count, were refined after results on those cases had been seen, though nothing was fitted to them. With earlier builds and no larger supercell, a blind test missed our pass mark on 15 acceptors, whose depths were 0.20 eV from measured ones on average (75% of the mean depth), and mostly too large. Formation energies were checked only for 8 interstitial 3d metals in Si, and were 0.43 eV (16%) from measured ones on average, and mostly too low.", "formation_energies": "They are VASP's, all raised by 0.01 eV, which is our DFT code's difference from it on single points at a charge of −1, each with its own elements. That is because VASP's PAW files here are lighter."}, "values": {"host_band_gap_in_HSE06_eV": 1.46, "stable_charges": [1, 0, -1], "transition_levels": [{"charges": "+1/0", "above_valence_band_eV": 0.29, "below_conduction_band_eV": 1.16}, {"charges": "0/-1", "above_valence_band_eV": 0.48, "below_conduction_band_eV": 0.98}], "formation_energy_with_fermi_level_at_valence_band_top_eV": {"+1": 0.88, "0": 1.17, "-1": 1.65}, "formation_energy_with_fermi_level_in_mid_gap_eV": 0.92, "growth_for_these_energies": {"favours_the_defect": "most", "chemical_potentials_from_elements_at_0_K_eV": {"Ga": -1.14, "Ge": 0.0}, "in_equilibrium_with": ["the phases into which the crystal would decompose, in its place", "elemental Ge", "solid GeS₂ from the Materials Project", "solid Ga₂S₃ from the Materials Project"]}, "unpaired_electrons": {"+1": 0, "0": 1, "-1": 0}}, "bader_charges": {"method": "Bader's partition of r²SCAN+rVV10's density in our DFT code, on VASP's structures and spins, in units of e. They are usually much smaller than formal charges.", "by_the_cell's_charge": {"+1": {"guest": 1.06, "atom_that_it_replaces": 0.74, "nearest_neighbours": [{"element": "Se", "count": 2, "mean_charge": -0.65, "in_the_perfect_crystal": -0.68}, {"element": "S", "count": 1, "mean_charge": -0.84, "in_the_perfect_crystal": -0.86}]}, "0": {"guest": 0.77, "atom_that_it_replaces": 0.74, "nearest_neighbours": [{"element": "Se", "count": 2, "mean_charge": -0.7, "in_the_perfect_crystal": -0.68}, {"element": "S", "count": 1, "mean_charge": -0.88, "in_the_perfect_crystal": -0.86}]}, "−1": {"guest": 0.57, "atom_that_it_replaces": 0.74, "nearest_neighbours": [{"element": "Ge", "count": 2, "mean_charge": 0.72, "in_the_perfect_crystal": 0.74}, {"element": "Se", "count": 3, "mean_charge": -0.72, "in_the_perfect_crystal": -0.68}, {"element": "S", "count": 1, "mean_charge": -0.91, "in_the_perfect_crystal": -0.86}]}}}, "second_code": {"method": "Our DFT code repeated the stable states in r²SCAN+rVV10 as single points on VASP's structures and spins, with its own PAW files and its own energies of the elements. It then searched each for a lower electronic state, with the spin free and the atoms held. The structures, the band edges, any change in a larger supercell and any hydrogen-like estimate are taken from the first calculation, so those aren't checked.", "levels_above_valence_band": {"(+1/0)": {"VASP_eV": 0.29, "dft_eV": 0.29, "difference_as_percent_of_the_gap": 0.1}, "(0/−1)": {"VASP_eV": 0.48, "dft_eV": 0.49, "difference_as_percent_of_the_gap": 1.1}}, "formation_energy_from_the_elements_in_mid_gap": {"VASP_eV": -0.23, "dft_eV": -0.22, "difference_as_percent": 4.3}, "search_by_charge": {"+1": "It found no state more than 0.05 eV lower.", "0": "It found no state more than 0.05 eV lower.", "−1": "It found no state more than 0.05 eV lower."}}}, "HSE06": {"method": {"name": "HSE06 supercell at one k-point, with the atoms relaxed from where r²SCAN+rVV10 left them after a search in PBEsol, and also from where the other hybrid did, and corrected for its size, with r²SCAN+rVV10's changes of energy in a larger supercell of 144 atoms at four k-points", "program": "Our DFT code, after the semilocal runs in VASP 6.6.1, with our own scripts for the search, the relaxations and the size correction", "known_error": "As it's run here, 22 levels of single acceptors were 0.12 eV from measured ones on average, or 29% of their mean depth. It gave no value for 2 more, which may be the harder ones. The tests of the method as it's run here weren't blind: the calculation, and our rules for which values count, were refined after results on those cases had been seen, though nothing was fitted to them."}, "values": {"host_band_gap_eV": 1.47, "stable_charges": [1, 0, -1], "transition_levels": [{"charges": "+1/0", "above_valence_band_eV": 0.45, "below_conduction_band_eV": 1.01}, {"charges": "0/-1", "above_valence_band_eV": 0.5, "below_conduction_band_eV": 0.96}], "capture_of_a_carrier": {"check_of_the_relaxation_energy": {"method": "r²SCAN+rVV10 in VASP, on its own structures, corrected for each cell's size", "in_the_first_supercell_at_one_k_point_eV": 0.24, "in_144_atoms_with_four_k_points_eV": 0.33}, "doubt": "In r²SCAN+rVV10 a larger supercell with four k-points makes the relaxation energy 38% higher. Neither cell's value is known to be right. This capture's own is the first cell's, so it and the distance, Huang–Rhys factor, barrier and emission that go with it can't be trusted. The zero-phonon line doesn't depend on it.", "charge_before": 0, "captures": "electron", "zero_phonon_line_eV": 0.96, "relaxation_energy_eV": 0.42, "mean_phonon_energy_meV": 23, "huang_rhys_factor": null, "classical_barrier_to_nonradiative_capture_eV": null, "emission_peak_if_radiative_eV": null, "emission_width_at_300_K_eV": null}}}, "DD-RSH-CAM": {"method": {"name": "DD-RSH-CAM supercell at one k-point, with the atoms relaxed from where r²SCAN+rVV10 left them after a search in PBEsol, and also from where the other hybrid did, and corrected for its size, with r²SCAN+rVV10's changes of energy in a larger supercell of 144 atoms at four k-points", "program": "Our DFT code, after the semilocal runs in VASP 6.6.1, with our own scripts for the search, the relaxations and the size correction", "known_error": "As it's run here, 20 levels of single acceptors were 0.53 eV from measured ones on average, or 122% of their mean depth, and mostly too deep. We count that as a miss. It gave no value for 4 more, which may be the harder ones. The tests of the method as it's run here weren't blind: the calculation, and our rules for which values count, were refined after results on those cases had been seen, though nothing was fitted to them."}, "values": {"host_band_gap_eV": 1.41, "stable_charges": [1, 0, -1], "transition_levels": [{"charges": "+1/0", "above_valence_band_eV": 0.38, "below_conduction_band_eV": 1.03}, {"charges": "0/-1", "above_valence_band_eV": 0.51, "below_conduction_band_eV": 0.9}], "capture_of_a_carrier": {"check_of_the_relaxation_energy": {"method": "r²SCAN+rVV10 in VASP, on its own structures, corrected for each cell's size", "in_the_first_supercell_at_one_k_point_eV": 0.24, "in_144_atoms_with_four_k_points_eV": 0.33}, "doubt": "In r²SCAN+rVV10 a larger supercell with four k-points makes the relaxation energy 38% higher. Neither cell's value is known to be right. This capture's own is the first cell's, so it and the distance, Huang–Rhys factor, barrier and emission that go with it can't be trusted. The zero-phonon line doesn't depend on it.", "charge_before": 0, "captures": "electron", "zero_phonon_line_eV": 0.9, "relaxation_energy_eV": 0.36, "mean_phonon_energy_meV": 22, "huang_rhys_factor": null, "classical_barrier_to_nonradiative_capture_eV": null, "emission_peak_if_radiative_eV": null, "emission_width_at_300_K_eV": null}}}}, "formation_energy_from_the_elements_in_mid_gap": {"about": "The guest comes from its element at 0 K, and any atom that it replaces returns to its own, so no compound limits their chemical potentials. The Fermi level is in the middle of HSE06's gap, and each method has its own lowest charge there. The elements have r²SCAN's structures and magnetic orders in each method, but for weak moments and moves worth under 0.05 eV, and any change that r²SCAN found in a larger supercell is added in each. Unless it's noted otherwise, the r²SCAN and rev-vdW-DF2 values are VASP's, shifted by our DFT code's difference from it on single points in r²SCAN. The HSE06 value comes from the same code and supercells as its levels, with no dispersion forces. The rev-vdW-DF2 value comes from single points in VASP on r²SCAN's structures and spins, at each charge within 0.5 eV of the lowest in r²SCAN. HSE06's and rev-vdW-DF2's formation energies haven't been checked against measurements.", "r²SCAN+rVV10": {"program": "VASP, shifted towards our DFT code", "charge": -1, "energy_eV": -0.22}, "HSE06": {"program": "our DFT code", "charge": -1, "energy_eV": -0.21, "by_charge_with_fermi_level_at_valence_band_top_eV": {"+1": -0.43, "0": 0.02, "−1": 0.53}}, "rev-vdW-DF2": {"program": "VASP, shifted towards our DFT code", "charge": -1, "energy_eV": -0.09}, "agreement": {"on_the_sign": "too near zero to tell", "spread_eV": 0.13, "spread_as_percent_of_the_mean_size": 75}}, "explaining_quantities": {"about": "These are for the first supercell, and the charges that came out stable, except those whose energy is only an estimate. Each functional relaxes from the last one's structure, and stops once it's predicted to gain under 8 meV more (16 in r²SCAN, after its first step), so distances may be a few hundredths of an Å off its own minimum, or still the last one's. One k-point can split bonds that should be equal, by as much as 6% for a soft centre in a narrow gap, and so a splitting of that size doesn't show a real distortion. A guest's move off its site may be false too. Orbitals are Kohn–Sham ones at the supercell's one k-point, which misses the band edges, and count from that functional's own valence-band top with no correction for the cell's charge, so they aren't transition levels. The nearest atoms needn't all be bonded.", "host_band_edges_on_r²SCAN+rVV10's_structure_with_the_mean_potentials_aligned": {"r²SCAN+rVV10": {"valence_band_top_eV": 0.0, "conduction_band_bottom_eV": 1.1}, "HSE06": {"valence_band_top_eV": -0.16, "conduction_band_bottom_eV": 1.3}}, "host_static_permittivity_in_r²SCAN_principal_values": [17.0, 17.6, 21.9], "r²SCAN+rVV10": {"moments_and_shares": "within VASP's atomic spheres", "nearest_atoms_of_the_replaced_atom_Å": {"S": [2.44], "Se": [2.57, 2.59]}, "by_charge": {"+1": {"nearest_atoms_Å": {"S": [2.26], "Se": [2.36, 2.4]}, "guest_off_its_site_Å": 0.69, "largest_move_of_a_host_atom_Å": 0.37, "the_cell's_moment_μB": 0, "highest_filled_orbital": {"eV": -0.19, "percent_on_the_guest": 0}, "lowest_empty_orbital": {"eV": 0.74, "percent_on_the_guest": 34}}, "0": {"nearest_atoms_Å": {"S": [2.45], "Se": [2.57, 2.6]}, "guest_off_its_site_Å": 0.1, "largest_move_of_a_host_atom_Å": 0.11, "the_cell's_moment_μB": 1, "moment_on_the_guest_μB": 0.21, "highest_filled_orbital": {"eV": -0.03, "percent_on_the_guest": 13}, "lowest_empty_orbital": {"eV": 0.34, "percent_on_the_guest": 28}}, "-1": {"no_atom_moved_in_this_functional": true, "nearest_atoms_Å": {"S": [2.58], "Se": [2.68, 2.73], "Ge": [3.05, 3.15]}, "guest_off_its_site_Å": 0.21, "largest_move_of_a_host_atom_Å": 0.11, "the_cell's_moment_μB": 0, "highest_filled_orbital": {"eV": 0.04, "percent_on_the_guest": 17}, "lowest_empty_orbital": {"eV": 1.27, "percent_on_the_guest": 1}}}}, "HSE06": {"moments_and_shares": "Hirshfeld's and Voronoi's, in our DFT code", "nearest_atoms_of_the_replaced_atom_Å": {"S": [2.43], "Se": [2.57, 2.57]}, "by_charge": {"+1": {"nearest_atoms_Å": {"S": [2.22], "Se": [2.34, 2.35]}, "guest_off_its_site_Å": 0.88, "largest_move_of_a_host_atom_Å": 0.28, "the_cell's_moment_μB": 0, "highest_filled_orbital": {"eV": -0.19, "percent_on_the_guest": 0}, "lowest_empty_orbital": {"eV": 1.45, "percent_on_the_guest": 30}}, "0": {"nearest_atoms_Å": {"S": [2.4], "Se": [2.53, 2.54]}, "guest_off_its_site_Å": 0.12, "largest_move_of_a_host_atom_Å": 0.07, "the_cell's_moment_μB": 1, "moment_on_the_guest_μB": 0.35, "highest_filled_orbital": {"eV": 0.02, "percent_on_the_guest": 17}, "lowest_empty_orbital": {"eV": 0.86, "percent_on_the_guest": 30}}, "-1": {"nearest_atoms_Å": {"S": [2.6], "Se": [2.71, 2.74], "Ge": [3.05, 3.17]}, "guest_off_its_site_Å": 0.21, "largest_move_of_a_host_atom_Å": 0.11, "the_cell's_moment_μB": 0, "highest_filled_orbital": {"eV": 0.06, "percent_on_the_guest": 16}, "lowest_empty_orbital": {"eV": 1.64, "percent_on_the_guest": 1}}}}, "DD-RSH-CAM": {"moments_and_shares": "Hirshfeld's and Voronoi's, in our DFT code", "nearest_atoms_of_the_replaced_atom_Å": {"S": [2.43], "Se": [2.57, 2.58]}, "by_charge": {"+1": {"nearest_atoms_Å": {"S": [2.27], "Se": [2.38, 2.42]}, "guest_off_its_site_Å": 0.72, "largest_move_of_a_host_atom_Å": 0.39, "the_cell's_moment_μB": 0, "highest_filled_orbital": {"eV": -0.18, "percent_on_the_guest": 1}, "lowest_empty_orbital": {"eV": 1.13, "percent_on_the_guest": 31}}, "0": {"nearest_atoms_Å": {"S": [2.41], "Se": [2.55, 2.56]}, "guest_off_its_site_Å": 0.09, "largest_move_of_a_host_atom_Å": 0.07, "the_cell's_moment_μB": 1, "moment_on_the_guest_μB": 0.32, "highest_filled_orbital": {"eV": 0.04, "percent_on_the_guest": 17}, "lowest_empty_orbital": {"eV": 0.8, "percent_on_the_guest": 28}}, "-1": {"nearest_atoms_Å": {"S": [2.59], "Se": [2.71, 2.75], "Ge": [3.04, 3.15]}, "guest_off_its_site_Å": 0.21, "largest_move_of_a_host_atom_Å": 0.11, "the_cell's_moment_μB": 0, "highest_filled_orbital": {"eV": 0.07, "percent_on_the_guest": 16}, "lowest_empty_orbital": {"eV": 1.59, "percent_on_the_guest": 1}}}}}, "structure": {"host": {"relaxed_in": "r²SCAN+rVV10", "relaxed_by": "our DFT code", "cell": {"a": 5.879, "b": 5.879, "c": 11.485, "alpha": 101.76, "beta": 102.22, "gamma": 100.71}, "sites": [["Ge", "2i", 0.1277, 0.246, 0.1248], ["Ge", "2i", 0.2418, 0.616, 0.6208], ["Ge", "2i", 0.2437, 0.8702, 0.3798], ["Ge", "2i", 0.3627, 0.2547, 0.8678], ["Se", "2i", 0.2075, 0.697, 0.1512], ["Se", "2i", 0.2975, 0.8064, 0.8498], ["Se", "2i", 0.3033, 0.2989, 0.3545], ["S", "2i", 0.1889, 0.2112, 0.6502]], "starting_structure": "an ordered model of a disordered alloy, made by putting other elements into a structure from the Materials Project or the Crystallography Open Database and relaxing it with the learned potential PET-OMat"}, "defect_in_r²SCAN+rVV10": {"supercell_vectors_Å": [[-11.759, 0.017, -0.021], [3.539, -2.952, -10.849], [-3.71, -11.548, 0.007]], "the_16_nearest_atoms_from_the_guest_by_charge_Å": {"+1": [["S", -0.09, -2.24, -0.32], ["Se", -0.58, 0.71, 2.17], ["Se", 2.28, 0.61, -0.43], ["Se", -3.12, 0.51, -0.37], ["Ge", 0.5, -2.7, 2.11], ["S", -1.03, 3.46, -0.3], ["Ge", 2.96, 0.18, 2.1], ["Ge", -2.48, -2.64, -0.61], ["Ge", -3.12, 0.23, 2.2], ["Se", 1.31, -0.92, -3.52], ["Ge", -2.0, -0.54, -3.32], ["Ge", 2.3, 3.19, -0.62], ["Ge", -0.69, 3.32, 2.1], ["Ge", 0.29, 2.3, -3.29], ["Se", 3.0, -2.33, 1.75], ["Se", -2.94, -2.29, 1.89]], "0": [["S", 0.0, -2.42, 0.36], ["Se", 2.5, 0.47, 0.32], ["Se", -0.5, 0.52, 2.5], ["Ge", -2.0, -0.56, -2.41], ["Ge", 0.26, 2.18, -2.41], ["Se", 1.38, -1.07, -2.81], ["Se", -3.4, 0.48, 0.42], ["S", -1.07, 3.41, 0.46], ["Ge", -2.37, -2.79, 0.07], ["Ge", 2.44, 2.99, 0.07], ["Ge", 0.43, -2.71, 2.74], ["S", -2.11, 1.83, -2.82], ["Ge", 2.87, 0.15, 2.83], ["Ge", -2.96, 0.12, 2.92], ["Ge", -0.59, 3.02, 2.84], ["Ge", 3.5, -2.76, 0.1]], "-1": [["S", 0.11, -2.53, 0.49], ["Se", 2.61, 0.37, 0.48], ["Se", -0.4, 0.43, 2.67], ["Ge", -1.92, -0.65, -2.28], ["Ge", 0.39, 2.09, -2.32], ["Se", 1.45, -1.13, -2.72], ["Se", -3.34, 0.4, 0.49], ["S", -0.99, 3.32, 0.53], ["Ge", -2.24, -2.88, 0.2], ["S", -1.98, 1.74, -2.7], ["Ge", 2.56, 2.87, 0.21], ["Ge", 0.51, -2.8, 2.83], ["Ge", -2.86, 0.06, 3.01], ["Ge", -0.52, 2.92, 2.92], ["Ge", 2.97, 0.07, 2.97], ["Ge", -3.36, 2.93, 0.18]]}}}, "notes": {"on all the methods": ["Charges from +1 to −1 were calculated, in a supercell of 64 atoms whose images lie 11.8 Å apart. There, at one mean-value k-point, away from Γ, VASP relaxed 62 defect structures with PBEsol, and then, with r²SCAN+rVV10, the best at each charge that the defect held. A relaxation stops, often at its first step in the second functional, once it is predicted to gain under 4 meV more in the first or 8 meV in the second (16 after its first step), and that gain is counted. One that runs out of steps may have up to 50 meV left. The size correction (after Kumagai and Oba) uses a static permittivity of 17 to 22 by axis. Of the structures in PBEsol, 20 began from random distortions on the reported site, at charges of +1, 0 and −1. Where PBEsol left other forms near the best there, the lowest few were relaxed in r²SCAN+rVV10 too. Last, four in PBEsol began from the best structure of a nearby charge. That stage found no clearly lower state that is counted. Since the first supercell's size can decide between close structures, two more of them, at a charge of +1, were relaxed in r²SCAN+rVV10 in a larger one too. No clearly lower state came of that. Each of three sites of Ge had its own search through the charges. The numbers here are for the site Ge2, on which the defect costs least in r²SCAN+rVV10, to within 0.05 eV, at a charge of 0. Of the four sites that Ge has, only three were calculated.", "The levels on the other sites are only for information, and are from r²SCAN+rVV10's energies in the first supercell, counted from HSE06's valence-band top. On Ge3 it costs 0.01 eV more in mid-gap, and has (+1/0) at 0.24 eV; (0/−1) at 0.40 eV. On Ge1 it costs 0.11 eV more in mid-gap, and has (+1/0) at 0.35 eV; (0/−1) at 0.50 eV.", "Only the nearest neighbours are listed, so longer bonds may be left out.", "An element's sites are numbered in the order in which the structure lists them.", "Every value leaves out spin–orbit coupling, which in r²SCAN+rVV10 hardly changes the host's gap.", "The host was relaxed with its symmetry kept. On a coarser k-mesh that both codes took, VASP's gap with the supercell's PAW files differs from our DFT code's in HSE06 by −0.006 eV (−0.4%), and in DD-RSH-CAM by +0.026 eV (+1.8%).", "DD-RSH-CAM's share of exact exchange comes from the electronic permittivity in r²SCAN, and wasn't made self-consistent. Fitted to the screening in the random-phase approximation on r²SCAN's bands, its inverse range is 1.24 Å⁻¹.", "The search can still miss a lower structure. In 91 settled defects of a random sample, twelve further random starting structures at each charge that they held lowered the least energy at some Fermi level by over 0.1 eV in 11, in r²SCAN's first supercell. The median of those falls was 0.4 eV (17% of the gap), and the largest 1.9 eV. Counting unstable charges too, 27 of 424 states fell by over 0.1 eV. This record's values include no such further random structures.", "To scale any error here, 0.1 eV is 6.9% of this crystal's gap in HSE06. The tests and other runs of ours that the methods' notes cite mostly used earlier builds of the programs."], "on r²SCAN+rVV10": ["Aligned by the mean electrostatic potential, HSE06's valence-band top lies 0.16 eV below r²SCAN+rVV10's, and its conduction-band bottom 0.19 eV above r²SCAN+rVV10's, whose gap is 1.10 eV with the supercell's settings. Unless it is said below, a deep level stays put while those edges move, so its depth changes by that edge's shift.", "With r²SCAN+rVV10, VASP also relaxed the states that are stable or nearly so in a larger supercell, of 144 atoms whose images lie 15.6 Å apart, and corrected them likewise. That changed their energies by −0.07 eV at +1, −0.04 eV at 0, −0.03 eV at 0 with the hole trapped and +0.03 eV at −1. In that cell they and the perfect crystal were last relaxed with four k-points in place of one, which by itself changed their energies by up to 0.03 eV, except that a state with a trapped or a widely spread carrier kept one, and takes that change from a state without it. The results include those changes, while the structures and the relaxation that follows a capture are the first cell's. Any other charge takes the change of the nearest one that was repeated without a trapped carrier. Counting from the valence-band top, the first cell alone gave (+1/0) at 0.26 eV; (0/−1) at 0.41 eV.", "At a charge of −1, it has 1 S at 2.58 Å, 3 Se at 2.68 to 3.28 Å and 2 Ge at 3.05 to 3.15 Å, where Ge had 1 S at 2.44 Å and 3 Se at 2.56 to 3.37 Å. At a charge of 0, with one unpaired electron and 31% of the atoms' spin on one Ga, it has 1 S at 2.45 Å and 2 Se at 2.57 to 2.60 Å, where Ge had 1 S at 2.44 Å and 2 Se at 2.57 Å. At a charge of +1, it has 1 S at 2.26 Å and 2 Se at 2.36 to 2.40 Å, where Ge had 1 S at 2.44 Å and 2 Se at 2.57 Å, and lies 0.7 Å off the site.", "These energies put the crystal 31 meV per atom above its competing phases of other formulas, so it is taken as level with them, which narrows the chemical potentials' range or fixes them.", "At a charge of 0 the defect can capture an electron from the conduction-band bottom, which frees 0.98 eV. The atoms then move, by 2.7 amu^½ Å in mass-weighted distance, and give 0.24 eV to phonons. Of that relaxation, 0.05 eV is the correction for the cell's size, mostly for the ions' polarisation beyond it. The motion and its forces are only those within the cell. By the forces that set off that motion, the phonons' mean energy is 23 meV. Any error in HSE06's gap passes into these energies. In our tests of an earlier version of this method in GaN, emission peaks were 0.15 to 0.9 eV too low, or 4 to 26% of its gap. In r²SCAN+rVV10 a larger supercell with four k-points makes the relaxation energy 38% higher. Neither cell's value is known to be right. This capture's own is the first cell's, so it and the distance, Huang–Rhys factor, barrier and emission that go with it can't be trusted. The zero-phonon line doesn't depend on it.", "The charge 0 is stable by only 0.09 eV, which is within this method's error, so it may not be stable at all.", "The chemical potentials rest on energies at 0 K in r²SCAN+rVV10, by our DFT code, of the elements, the host and any competing phases, each relaxed within its symmetry and searched for lower magnetic states in small cells. Those phases were picked from lists of known and predicted crystals by earlier calculations and learned potentials' estimates, so one may have been missed. Unmeasured cells that seem to be only the host with a little of the guest weren't counted."], "on HSE06": ["Our DFT code then relaxed the perfect cell and five of the defect's structures in HSE06, on the same lattice but without dispersion forces. The perfect cell's atoms moved by up to 0.02 Å, which gained 0.02 eV, and the defect's structures were given the same moves beforehand. The valence-band top and the gap of 1.47 eV are HSE06's by our DFT code for the crystal's own cell, whose atoms were relaxed likewise, but on a k-mesh and with its symmetry kept. That widened the gap by 0.01 eV.", "At each structure's end our DFT code searched for a lower electronic state, with the net spin free. The atoms were held in that search, so it can miss a state that is lower only once they have moved. For the states that count it found none more than 0.03 eV lower.", "At a charge of +1 the defect was also relaxed from the structure and spin that it has in DD-RSH-CAM, which gave no clearly lower state that it holds tightly.", "With r²SCAN+rVV10, VASP also relaxed the states that are stable or nearly so in a larger supercell, of 144 atoms whose images lie 15.6 Å apart, and corrected them likewise. That changed their energies by −0.07 eV at +1, −0.04 eV at 0 and +0.03 eV at −1. In that cell they and the perfect crystal were last relaxed with four k-points in place of one, which by itself changed their energies by up to 0.03 eV, except that a state with a trapped or a widely spread carrier kept one, and takes that change from a state without it. HSE06 wasn't run in that cell, and its energies at those charges are given the same changes. Any other charge takes the change of the nearest one that was repeated without a trapped carrier. Where its own hole is spread and not trapped, that state takes the change of the one without it.", "As the Fermi level rises through the gap, the defect's charge goes from +1 to 0, then −1. (+1/0) lies 0.45 eV above the valence-band top and 1.01 eV below the conduction-band bottom. (0/−1) lies 0.50 eV above the valence-band top and 0.96 eV below the conduction-band bottom.", "Counting from the valence-band top, the study from r²SCAN+rVV10's energies, in HSE06's gap of 1.46 eV on r²SCAN's structure, has (+1/0) at 0.29 eV; (0/−1) at 0.48 eV.", "At a charge of −1, it has 1 S at 2.60 Å, 3 Se at 2.71 to 3.27 Å and 2 Ge at 3.05 to 3.17 Å, where Ge had 1 S at 2.44 Å and 3 Se at 2.55 to 3.37 Å. At a charge of 0, with one unpaired electron and 35% of the atoms' spin on one Ga, it has 1 S at 2.40 Å and 2 Se at 2.54 Å, where Ge had 1 S at 2.44 Å and 2 Se at 2.56 Å. At a charge of +1, it has 1 S at 2.22 Å and 2 Se at 2.34 Å, where Ge had 1 S at 2.44 Å and 2 Se at 2.56 Å, and lies 0.9 Å off the site.", "The defect's own relaxation in HSE06 gained 0.09 eV at +1, 0.01 eV at 0 and 0.01 eV at −1.", "At a charge of 0 the defect can capture an electron from the conduction-band bottom, which frees 0.96 eV. The atoms then move, by 3.5 amu^½ Å in mass-weighted distance, and give 0.42 eV to phonons. Of that relaxation, 0.06 eV is the correction for the cell's size, mostly for the ions' polarisation beyond it. The motion and its forces are only those within the cell. By the forces that set off that motion, the phonons' mean energy is 23 meV. Any error in HSE06's gap passes into these energies. This hybrid's light, as it's calculated here, wasn't checked against measurement. In r²SCAN+rVV10 a larger supercell with four k-points makes the relaxation energy 38% higher. Neither cell's value is known to be right. This capture's own is the first cell's, so it and the distance, Huang–Rhys factor, barrier and emission that go with it can't be trusted. The zero-phonon line doesn't depend on it.", "The charge 0 is stable by only 0.02 eV, which is within this method's error, so it may not be stable at all."], "on DD-RSH-CAM": ["Our DFT code then relaxed the perfect cell and five of the defect's structures in DD-RSH-CAM, on the same lattice but without dispersion forces. The perfect cell's atoms moved by up to 0.02 Å, which gained 0.01 eV, and the defect's structures were given the same moves beforehand. The valence-band top and the gap of 1.41 eV are DD-RSH-CAM's by our DFT code for the crystal's own cell, whose atoms were relaxed likewise, but on a k-mesh and with its symmetry kept. That hardly changed the gap. DD-RSH-CAM's share of exact exchange falls from 100% at short range to 8% at long range, which is the inverse of the crystal's electronic permittivity, and is half way between at 0.4 Å.", "At each structure's end our DFT code searched for a lower electronic state, with the net spin free. The atoms were held in that search, so it can miss a state that is lower only once they have moved. For the states that count it found none more than 0.03 eV lower.", "At a charge of +1 the defect was also relaxed from the structure and spin that it has in HSE06, which gave no clearly lower state that it holds tightly.", "With r²SCAN+rVV10, VASP also relaxed the states that are stable or nearly so in a larger supercell, of 144 atoms whose images lie 15.6 Å apart, and corrected them likewise. That changed their energies by −0.07 eV at +1, −0.04 eV at 0 and +0.03 eV at −1. In that cell they and the perfect crystal were last relaxed with four k-points in place of one, which by itself changed their energies by up to 0.03 eV, except that a state with a trapped or a widely spread carrier kept one, and takes that change from a state without it. DD-RSH-CAM wasn't run in that cell, and its energies at those charges are given the same changes. Any other charge takes the change of the nearest one that was repeated without a trapped carrier. Where its own hole is spread and not trapped, that state takes the change of the one without it.", "As the Fermi level rises through the gap, the defect's charge goes from +1 to 0, then −1. (+1/0) lies 0.38 eV above the valence-band top and 1.03 eV below the conduction-band bottom. (0/−1) lies 0.51 eV above the valence-band top and 0.90 eV below the conduction-band bottom.", "Counting from the valence-band top, the study from r²SCAN+rVV10's energies, in HSE06's gap of 1.5 eV, has (+1/0) at 0.29 eV; (0/−1) at 0.48 eV. That puts (+1/0) 1.16 eV and (0/−1) 0.98 eV below HSE06's conduction-band bottom.", "At a charge of −1, it has 1 S at 2.59 Å, 3 Se at 2.71 to 3.26 Å and 2 Ge at 3.04 to 3.15 Å, where Ge had 1 S at 2.44 Å and 3 Se at 2.56 to 3.36 Å. At a charge of 0, with one unpaired electron and 32% of the atoms' spin on one Ga, it has 1 S at 2.41 Å and 2 Se at 2.55 Å, where Ge had 1 S at 2.44 Å and 2 Se at 2.57 Å. At a charge of +1, it has 1 S at 2.27 Å and 2 Se at 2.38 to 2.42 Å, where Ge had 1 S at 2.44 Å and 2 Se at 2.57 Å, and lies 0.7 Å off the site.", "The defect's own relaxation in DD-RSH-CAM gained 0.03 eV at +1, 0.01 eV at 0 and 0.01 eV at −1.", "At a charge of 0 the defect can capture an electron from the conduction-band bottom, which frees 0.90 eV. The atoms then move, by 3.3 amu^½ Å in mass-weighted distance, and give 0.36 eV to phonons. Of that relaxation, 0.06 eV is the correction for the cell's size, mostly for the ions' polarisation beyond it. The motion and its forces are only those within the cell. By the forces that set off that motion, the phonons' mean energy is 22 meV. Any error in DD-RSH-CAM's gap passes into these energies. This hybrid's light, as it's calculated here, wasn't checked against measurement. In r²SCAN+rVV10 a larger supercell with four k-points makes the relaxation energy 38% higher. Neither cell's value is known to be right. This capture's own is the first cell's, so it and the distance, Huang–Rhys factor, barrier and emission that go with it can't be trusted. The zero-phonon line doesn't depend on it.", "The charge 0 is stable by only 0.07 eV, which is within this method's error, so it may not be stable at all."]}, "run_times": ["HSE06 single point, with a search for lower states, in our DFT code, 2 runs (64 atoms): 163 to 350 s each on 8 vCPUs (Intel Xeon).", "HSE06 relaxation, with a search for lower states, in our DFT code, 6 runs (64 atoms): 213 to 1,156 s each on 8 vCPUs (AMD EPYC, Intel Xeon).", "HSE06 band edges of the host in our DFT code (16 atoms): 18 s on 16 vCPUs (AMD EPYC).", "HSE06 relaxation of the host's own cell in our DFT code (16 atoms): 236 s on 8 vCPUs (Intel Xeon).", "HSE06 band edges of the host in our DFT code (16 atoms): 35 s on 8 vCPUs (AMD EPYC).", "DD-RSH-CAM single point, with a search for lower states, in our DFT code, 2 runs (64 atoms): 209 to 487 s each on 8 vCPUs (Intel Xeon).", "DD-RSH-CAM relaxation, with a search for lower states, in our DFT code, 6 runs (64 atoms): 462 to 1,243 s each on 8 vCPUs (Intel Xeon).", "DD-RSH-CAM band edges of the host in our DFT code (16 atoms): 32 s on 16 vCPUs (AMD EPYC).", "DD-RSH-CAM relaxation of the host's own cell in our DFT code (16 atoms): 495 s on 8 vCPUs (Intel Xeon).", "DD-RSH-CAM band edges of the host in our DFT code (16 atoms): 177 s on 8 vCPUs (Intel Xeon).", "HSE06 single point of a reference in our DFT code, 2 runs (2 to 4 atoms): 16 to 23 s each on 8 vCPUs (AMD EPYC).", "r²SCAN+rVV10 single point, with a search for lower states, in our DFT code, 4 runs (64 atoms): 68 to 228 s each on 8 vCPUs (AMD EPYC, Intel Xeon).", "r²SCAN+rVV10 single point of a reference in our DFT code, 2 runs (2 to 4 atoms): 3 to 4 s each on 8 vCPUs (AMD EPYC)."]}